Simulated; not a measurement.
{"formula": "Pd2Ag5Au5", "space_group": "C2/m", "property": "plasma frequency and Fermi velocity", "method": {"name": "r²SCAN", "program": "The DFT code and BoltzTraP2 26.3.1", "known_error": "In our tests on 28 metals, its plasma frequencies missed the measured ones by 13% in the median and were mostly too high, most of all in the magnets Fe and FeSn, at 1.7 and 2.6 times the measured."}, "notes": ["BoltzTraP2 interpolated the bands from 765 irreducible k-points. The sums over the Fermi surface are at 300 K, without spin–orbit coupling. The plasma frequency is Drude's, unscreened. All electrons are taken to have one mean free path λ, which isn't calculated. Correlations that make electrons heavier are left out."], "values": {"plasma_frequency_eV": 6.05, "rms_fermi_velocity_1e5_m_per_s": 9.49, "resistivity_times_mean_free_path_1e-16_ohm_m2": 13.8, "lowest_plasma_frequency_eV": 5.67, "highest_plasma_frequency_eV": 6.61, "resistivity_times_mean_free_path_along_best_axis_1e-16_ohm_m2": 12.4, "resistivity_times_mean_free_path_along_worst_axis_1e-16_ohm_m2": 14.6}, "structure": {"cell": {"a": 12.246, "b": 4.1, "c": 9.056, "beta": 116.75}, "sites": [["Pd", "4i", 0.1671, 0, 0.4993], ["Ag", "2a", 0, 0, 0], ["Ag", "4i", 0.0821, 0, 0.7462], ["Ag", "4i", 0.2512, 0, 0.2553], ["Au", "2d", 0, 0.5, 0.5], ["Au", "4i", 0.3335, 0, 0.9998], ["Au", "4i", 0.4132, 0, 0.7432]], "relaxed_in": "r²SCAN", "starting_structure": "a calculated one from the Alexandria database"}, "ground_state": {"method": "r²SCAN", "program": "dft", "energy_above_hull_meV_per_atom": 4, "magnetic_order": "none"}, "notes_on_the_results": {"notes": ["The plasma frequency is 6.61 eV at 5° from [101], 5.84 at 14° from [10−1] and 5.67 along b, with a root mean square of 6.05. On their own k-mesh, these sums have 0.26 states per eV and atom at the Fermi level.", "The resistivity times λ is 12.4 × 10⁻¹⁶ Ω m² at 10° from [101] and 14.6 across that direction, with a harmonic mean of 13.8."]}, "run_times": {"this_property": ["r²SCAN single point with band energies, 5 runs (12 atoms, 240 k-points): from 20 s (bands at 320 k-points) to 59 s (bands at 765 k-points) on 16 vCPUs, summing to 3.1 min.", "BoltzTraP2, band interpolation and Boltzmann transport, 3 runs (12 atoms, 6 bands): from 12 s (111 irreducible k-points) to 17 s (765 irreducible k-points) on 4 vCPUs (AMD EPYC), summing to 43 s.", "Together these used 53 vCPU-minutes."]}}